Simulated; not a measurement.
{"formula": "Co2O(PO4)", "space_group": "C2/c", "property": "electric field gradients and quadrupole couplings", "method": {"name": "r²SCAN+U (U = 2.3 eV on Co)", "program": "dft", "known_error": "In our tests on 74 crystals, none a known magnet or with a U, 83 quadrupole couplings lay typically 10% from the measured ones, but small ones can be far off, and in four salts with nearly degenerate d orbitals Fe's Mössbauer splittings were mostly 1.6 to 3 times too large."}, "notes": ["The gradients are for atoms at rest. Vzz is the tensor's principal value of largest size. A coupling is the size of eQVzz/h, for the isotope's tabulated quadrupole moment Q (Stone, IAEA, INDC(NDS)-0833, 2021). A site's number counts its element's sites in the structure's order.", "The gradients are those of the magnetic state, whose order, uneven filling of the orbitals or slight distortion can give a site a gradient or an asymmetry that the structure's symmetry forbids. Where it makes a site's atoms differ, the largest is given. An NQR line leaves out the hyperfine field of that order, which would split it.", "The remaining notes are on the crystal's structure and ground state.", "In our tests on oxides, the gap in r²SCAN with a U missed measured ones by 0.5 eV on average, and was about as often too wide as too narrow.", "r²SCAN+U can choose the wrong magnetic order, or give one to a crystal that really has none."], "caution": "The crystal's structure or ground state is in some doubt; see the notes after the results.", "structure": {"cell": {"a": 7.55, "b": 7.575, "c": 6.999, "beta": 120.05}, "sites": [["Co", "4a", 0, 0, 0], ["Co", "4c", 0.25, 0.25, 0], ["P", "4e", 0, 0.381, 0.25], ["O", "4e", 0, 0.9049, 0.25], ["O", "8f", 0.0322, 0.2614, 0.0927], ["O", "8f", 0.1878, 0.4978, 0.8664]], "relaxed_in": "r²SCAN+U (U = 2.3 eV on Co)", "starting_structure": "a calculated one from the Materials Project"}, "values": {"sites": {"Co1": {"Vzz_1e21_V_per_m2": 9.42, "asymmetry": 0.05, "Vzz_axis": "towards a neighbouring O", "isotope": "59Co", "quadrupole_coupling_size_MHz": 95.7, "highest_NQR_line_MHz": 20.5}, "Co2": {"Vzz_1e21_V_per_m2": 8.68, "asymmetry": 0.48, "Vzz_axis": "at 55° to its shortest bond (to O)", "isotope": "59Co", "quadrupole_coupling_size_MHz": 88.2, "highest_NQR_line_MHz": 18.4}, "P": {"Vzz_1e21_V_per_m2": 1.11, "asymmetry": 0.06}, "O1": {"Vzz_1e21_V_per_m2": 3.64, "asymmetry": 0.15, "isotope": "17O", "quadrupole_coupling_size_MHz": 2.25, "highest_NQR_line_MHz": 0.673}, "O2": {"Vzz_1e21_V_per_m2": 9.85, "asymmetry": 0.38, "isotope": "17O", "quadrupole_coupling_size_MHz": 6.1, "highest_NQR_line_MHz": 1.78}, "O3": {"Vzz_1e21_V_per_m2": 10.2, "asymmetry": 0.41, "isotope": "17O", "quadrupole_coupling_size_MHz": 6.29, "highest_NQR_line_MHz": 1.83}}}, "ground_state": {"method": "r²SCAN+U", "program": "dft", "energy_above_hull_meV_per_atom": 20, "magnetic_order": "antiferromagnetic", "kind_of_order_is_decided_in_this_method": false}, "notes_on_the_results": {"notes": ["By Löwdin's projections, Co1's d orbitals hold 6.89 electrons, and dxy + dx²−y² − (dxz + dyz)/2 − dz² is +0.60, with z along the axis of Vzz; Co2's d orbitals hold 7.20 electrons, and dxy + dx²−y² − (dxz + dyz)/2 − dz² is +0.26, with z along the axis of Vzz. These counts move charge from anions to cations, so they compare only between sites with like neighbours, and to about 0.03 electron. A positive imbalance makes Vzz more positive, but uneven p orbitals, which aren't counted, often outweigh it.", "The remaining notes are on the crystal's structure and ground state.", "The electrons with a U may settle in several states, and this is the lowest that a search found in this cell."]}, "run_times": {"this_property": ["r²SCAN+U single point with electric field gradients (16 atoms, 243 k-points, spin-polarised): 57 s on 16 vCPUs (Intel Xeon).", "r²SCAN+U single point (16 atoms, 243 k-points, spin-polarised): 50 s on 16 vCPUs (AMD EPYC).", "Together these used 29 vCPU-minutes."]}}